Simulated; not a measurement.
{"series": "Substitutes for As, and its vacancy, at the 90° Shockley partial (As core; double period) in GaAs", "what_changes": "the defect", "about": "These values are gathered from the members' own records, and the series may have further members that aren't given here. A pair of members is compared in the methods that have both. The methods disagree on it if two put it in opposite orders, each by more than any stated margin, and it's otherwise too close to tell if one is within that margin. Signs are counted likewise. A percentage is null where the mean size is within the margin. Agreement between methods doesn't show that they're right.", "quantities": [{"quantity": "the binding energy at the best place found, with the Fermi level at mid-gap unless a note says otherwise, in eV (positive for attraction)", "methods_and_checks": ["Plane-wave PAW DFT, on periodic arrays of dislocations 1 to 4 nm apart. r²SCAN relaxed the structures, and the other methods are single points. This kind of calculation missed its small check against measurements. In Si, r²SCAN binds neutral O 44% and neutral B 90% more strongly than measured, and neutral Au 53% more weakly, though measurements average over sites. A weaker check of sites, mostly against images of nitride alloys, passed with 9 of 10: in eight cases in GaN, AlN and diamond (four from one experiment) r²SCAN puts the solute on the observed side of the core, as its size alone would, and in GaN it picks the dislocation that gathers more Al, but not the one that gathers more Mg. Binding energies in other hosts, and the charge levels, are unchecked."], "members": [{"member": "vacancy", "note": "Its charge is −1 at the core and +1 in the perfect crystal. Its record lists doubts.", "r²SCAN": 2.35, "HSE06": 2.33, "dielectric-dependent r²SCAN hybrid": 2.43}, {"member": "C", "note": "Its charge is −1 at the core and −1 in the perfect crystal. Its record lists doubts.", "HSE06": 0.86, "dielectric-dependent r²SCAN hybrid": 0.87}, {"member": "N", "r²SCAN": 0.89, "HSE06": 0.92, "dielectric-dependent r²SCAN hybrid": 0.93}, {"member": "O", "note": "Its charge is −1 at the core and +1 in the perfect crystal. Its record lists doubts.", "r²SCAN": 2.09, "HSE06": 2.02, "dielectric-dependent r²SCAN hybrid": 2.13}, {"member": "Si", "note": "Its charge is −1 at the core and −1 in the perfect crystal. Its record lists doubts.", "r²SCAN": 0.89, "HSE06": 0.94, "dielectric-dependent r²SCAN hybrid": 0.94}, {"member": "P", "r²SCAN": 0.15, "HSE06": 0.15, "dielectric-dependent r²SCAN hybrid": 0.16}, {"member": "S", "note": "Its charge is −1 at the core and +1 in the perfect crystal. Its record lists doubts.", "r²SCAN": 0.93, "dielectric-dependent r²SCAN hybrid": 0.97}, {"member": "Ga", "note": "Its charge is −2 at the core and −1 in the perfect crystal. Its record lists doubts.", "r²SCAN": 1.83, "HSE06": 1.92, "dielectric-dependent r²SCAN hybrid": 1.92}, {"member": "Ge", "note": "Its charge is −1 at the core and −1 in the perfect crystal. Its record lists doubts.", "r²SCAN": 0.9, "HSE06": 0.95, "dielectric-dependent r²SCAN hybrid": 0.94}, {"member": "Se", "note": "Its charge is −1 at the core and +1 in the perfect crystal. Its record lists doubts.", "r²SCAN": 0.8}, {"member": "Sb", "r²SCAN": 0.35, "HSE06": 0.35, "dielectric-dependent r²SCAN hybrid": 0.35}, {"member": "Te", "note": "Its charge is −1 at the core and +1 in the perfect crystal. Its record lists doubts.", "dielectric-dependent r²SCAN hybrid": 0.7}, {"member": "Bi", "r²SCAN": 0.54, "HSE06": 0.52, "dielectric-dependent r²SCAN hybrid": 0.53}]}]}